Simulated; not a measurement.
{"formula": "Mn2Te3", "space_group": "P6_3/mcm", "property": "magnetic ground state among collinear orders", "method": {"name": "r²SCAN", "program": "dft", "known_error": "On metals of V to Ni other than oxides and halides in our tests, it told rightly whether a magnet has a net moment or is an antiferromagnet in 82 of 96, made strong magnets' net moments 14% too large on average, and gave moments to 13 of 22 that have no magnetic order. Its competing phases and elements may have used any of our builds. Put on one zero, their energies agreed within 0.13 meV per atom in nine of ten, but about one magnetic run in fifty ended in another state."}, "notes": ["The moments are spins alone, and a site's is that within a sphere whose radius is about 0.4 of its atom's shortest bond.", "The values with spin–orbit coupling rest on a further run, with no atom moved and the spins started along c. All the others leave it out.", "The polarisation is averaged over about 0.1 eV.", "Moments that are too large can reverse the polarisation's sign, as they do in iron.", "In our tests r²SCAN made most magnetic metals' net moments too large, a few by over half. A weak moment can be several times too large, and even a large one may not be real.", "r²SCAN's large moments on Mn made several metals' volumes over 5% too large in our tests."], "caution": "Some of these results are doubtful; see the notes after them.", "values": {"magnetic_order": "ferromagnetic", "kind_of_order_is_decided_in_this_method": true, "net_moment_μB_per_formula_unit": 8.02, "magnetisation_T": 0.72, "site_moments_μB": {"Mn": 4.13, "Te": -0.14}, "spin_polarisation_at_fermi_level_percent": 95, "with_spin_orbit": {"sizes_of_spin_moments_μB": {"Mn": 4.13}, "net_spin_moment_μB_per_formula_unit": 8.06}, "without_it_on_the_same_k_points": {"sizes_of_spin_moments_μB": {"Mn": 4.13}, "net_spin_moment_μB_per_formula_unit": 8.02}, "list_of_orders": [{"order": "parallel spins", "energy_meV_per_magnetic_atom": 0}, {"order": "spins opposed in half of the Mn–Mn pairs at 3.14 Å and 2/3 at 3.99 Å", "energy_meV_per_magnetic_atom": 45}, {"order": "spins opposed in all of the Mn–Mn pairs at 3.14 Å and none at 3.99 Å", "energy_meV_per_magnetic_atom": 48}, {"order": "spins opposed in none of the Mn–Mn pairs at 3.14 Å and all at 3.99 Å", "energy_meV_per_magnetic_atom": 59}]}, "structure": {"cell": {"a": 6.914, "c": 6.271}, "sites": [["Mn", "4d", "1/3", "2/3", 0], ["Te", "6g", 0.3212, 0, 0.25]], "relaxed_in": "r²SCAN", "starting_structure": "a calculated one from the Alexandria database"}, "ground_state": {"method": "r²SCAN", "program": "dft", "energy_above_hull_meV_per_atom": 74}, "notes_on_the_results": {"notes": ["By their coarse meshes of k-points, the list's energies can be several meV off.", "Another structure of this formula, one built by analogy with a form of Cr₂Te₃, in space group P-31c, lies 44 meV per atom below the crystal.", "This is the lowest state found from 17 collinear starts. The list's distances and energies, per Mn, are from rougher runs with fewer k-points, on the structure relaxed from parallel spins. With the two compared states relaxed and with the full k-points, the best other state (spins opposed in all of the pairs at 3.14 Å and none at 3.99 Å) lies 41 meV per Mn higher. The list leaves out further states, from +64 up."]}}